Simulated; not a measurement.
{"formula": "Na3CeSb2Te6", "space_group": "C2/m", "property": "refractive index and optical absorption", "method": {"name": "r²SCAN+rVV10 by independent particles, moved to HSE06's gap, without excitons, local fields, phonons or spin–orbit coupling", "program": "dft", "known_error": "We have no test on magnets, and in our tests on 54 other crystals with direct gaps over 1.2 eV, it missed the refractive index measured below the gap by 3% on average."}, "notes": ["Spin–orbit coupling, which is left out, splits a partly filled f shell, and may change the gap and this spectrum markedly.", "The onsets share the error of HSE06's gap. We have no test on such magnets, and in our tests on 44 magnetic insulators of 3d metals HSE06 missed the measured gap by 0.7 eV on average.", "The remaining notes are on the crystal's structure and ground state.", "r²SCAN leaves the 4f electron of trivalent Ce at the Fermi level, which can make an insulator a metal. A partly filled 4f shell has several states in r²SCAN, and a calculation can end in one that is up to 0.1 eV per atom above the lowest.", "With spin–orbit coupling a gap in r²SCAN+rVV10 is usually too narrow, so it needn't be nearer the real one than the gap without.", "r²SCAN+rVV10 can choose the wrong magnetic order, or give one to a crystal that really has none."], "caution": "Some of these results are doubtful; see the notes after them.", "values": {"refractive_index_at_long_wavelengths": 3.11, "electronic_permittivity": 9.68, "refractive_index_at_589_nm": 3.64, "refractive_index_at_589_nm_by_polarisation": {"perpendicular to the ab plane": 3.25, "along b": 3.8, "along a": 3.82}, "birefringence_at_long_wavelengths": 0.32, "birefringence_at_589_nm": 0.57, "abbe_number": null, "onset_of_direct_absorption_at_1_per_μm_eV": 2.62, "onset_above_band_gap_eV": 0.74, "onset_of_direct_absorption_at_10_per_μm_eV": 2.84, "direct_absorption_at_589_nm_per_μm": 0.05, "efficiency_of_an_ideal_solar_cell_0.5_μm_thick_by_direct_absorption_percent": 8.1}, "structure": {"cell": {"a": 7.722, "b": 13.386, "c": 7.858, "beta": 109.14}, "sites": [["Na", "2a", 0, 0, 0], ["Na", "4g", 0, 0.3338, 0], ["Ce", "2d", 0, 0.5, 0.5], ["Sb", "4h", 0, 0.1674, 0.5], ["Te", "4i", 0.2353, 0, 0.7379], ["Te", "8j", 0.2509, 0.3274, 0.7364]], "relaxed_in": "r²SCAN+rVV10", "starting_structure": "a calculated one from the Alexandria database"}, "ground_state": {"method": "r²SCAN+rVV10", "program": "dft", "energy_above_hull_meV_per_atom": 8, "magnetic_order": "antiferromagnetic", "kind_of_order_is_decided_in_this_method": false}, "notes_on_the_results": {"notes": ["Every transition is moved up by 0.98 eV, which makes the least direct gap 2.00 eV, as in HSE06. The band gap in HSE06 is 1.88 eV, and without phonons nothing is absorbed between the two.", "The transition across r²SCAN+rVV10's least direct gap is forbidden or nearly so: its Kane energy 2|p|²/m is under 0.01 eV. The first transition at that point whose mean Kane energy is 1 eV or more lies 0.98 eV higher.", "Direct absorption that is under 1 per μm, but can still matter in a thick piece, begins at the least direct gap of 2.00 eV.", "The polarisations' onsets lie close together: their spread, from where one reaches 1 per μm to where all do, is 0.03 eV.", "Up to 9 eV, the mean ε₂, smoothed by 0.1 eV, has peaks of 16 at 3.0 eV, 25 at 3.9 eV and 6.3 at 6.6 eV.", "Light of 589 nm lies above the direct gap, so the index there is the real part of a complex one, which we haven't tested and which can change fast with the wavelength. The mean index rises by 0.6938 from 656 to 486 nm, for an Abbe number of 3.8, which doesn't count, since the crystal absorbs at or near those wavelengths.", "Sunlight (AM1.5G) offers 17.5 mA/cm² above the band gap of 1.88 eV, of which a film 500 nm thick on a mirror, with no reflection at its front, absorbs 5.7 by direct transitions. With only the radiative loss of a perfect absorber with that gap, a film's efficiency would be 8.1%.", "In a magnet one shift for all transitions is crude, and those within an ion's own shell, which colour many such crystals, are missing. If p, d or f levels of Sb and Te form a band edge, spin–orbit coupling mixes them, which can brighten a weak or forbidden transition, though not one that parity forbids. r²SCAN+rVV10 misplaces the f levels of Ce, so the transitions from or to them are unreliable.", "The remaining notes are on the crystal's structure and ground state.", "The magnetic order is undecided, since the states that were compared may fill their orbitals differently.", "The ground state's band edges weren't searched for again with spin–orbit coupling, so its gap with that may be too wide.", "Beside the open 4f shell of trivalent Ce, the gap in r²SCAN+rVV10 usually opens at the 4f levels, and one of this size was typically a third of HSE06's in our tests."]}, "run_times": {"this_property": ["HSE06 single point with band energies (24 atoms, 12 k-points, bands at 8 k-points, spin-polarised): 34 min on 32 vCPUs (Intel Xeon).", "r²SCAN+rVV10 single point with independent-particle optics, 2 runs (24 atoms, 48 k-points, spin-polarised): 16 min (1 k-point for the optics, 63 empty bands) and 43 min (157 empty bands, k·p interpolation between the k-points) on 16 vCPUs.", "Together these used 34 vCPU-hours."]}}